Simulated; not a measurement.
{"fragment": "H2O", "formula": "H2O", "covered_by": "cymene*, 1 in the cell, or 0.6 a nm²", "abbreviations": {"cymene": "p-cymene, C10H14"}, "face": "Ru(0001)", "about": "Part of a network of reactions for the thermal atomic layer deposition of Ru on itself. The slab was cut from the crystal at rev-vdW-DF2's lattice (a = 2.711, c = 4.276 Å), and is 6.4 Å thick, with its lowest 50% of atoms held. In rev-vdW-DF2's tests of this slab with Cl, CO and an adatom, a finer k-mesh than the energies' moved an energy of adsorption by up to 0.01 eV (0.5%), a wider cell (where the site was the same) by 0.01 eV (0.6%), and more held layers by 0.07 eV (3.3%), where the percentages are of those energies' mean size.", "method": "Plane-wave PAW DFT in our DFT code. rev-vdW-DF2 made the structures and vibrations, from starts that learned potentials proposed, and r²SCAN+rVV10, optB88-vdW and RPBE are single points on those structures. optB88-vdW is close kin to rev-vdW-DF2, so their agreement shows little. RPBE has no dispersion, so it binds large fragments too weakly, to the slab and to each other. A star marks what is adsorbed. Energies are electronic, with no zero-point energy unless they say so. PET-MAD ran with D3 dispersion. The slab is Ru100, with its lowest 50 atoms held, in a cell of 1.59 nm² by 25 Å, with a dipole correction. Its k-mesh is 2×2 shifted for structures and 3×3 shifted for energies, which are extrapolated from a Gaussian smearing of 0.2 eV. Each energy had a search for lower electronic states. rev-vdW-DF2's also tested for a magnet, and the other methods have spin only where it found one. In a bond or a structure the slab's atoms are marked (s) and the layer's (l), and z is from the slab's highest atom under the layer alone. Atoms count as bonded within 1.22 times the sum of their covalent radii plus 0.1 Å, and hollows of different stacking aren't told apart. Wavenumbers are with the slab held still, so by the reduced mass the stretch of a bond to one of its atoms is too low, by up to about half where that atom is much the lighter. The layer is held still too, so the stretch of a heavy atom's bond to one of its light atoms can be several times too low. The layer's copies are spectators, and whatever the equation names is added to them. Every structure has that same count, which stay whole on the slab but are arranged anew, and its energy is taken against the layer alone, as its own search arranged it, which needn't be the lowest way. What is added can squeeze the spectators into the rest of a small cell, which can cost more than on a wide face at this coverage. Only a metal atom that is added, bare or in a complex, may bond to spectators, and not if one of its ligands is their like. Any other bond to one counts as another species, and so as another step. Whether such a layer would form, or last at a process's temperature, isn't tested here.", "the_layer_alone_in_rev-vdW-DF2": {"copies_by_their_bonds": {"C to 1 Ru (×5); H to 1 Ru": 1}}, "known_errors": ["Against 9 binding energies of H, O and small molecules on Ru, Rh and Ir, derived from measurements, the mean absolute error was 0.33 eV (29% of the mean size) in rev-vdW-DF2, 0.49 (43%) in r²SCAN+rVV10, 0.33 (29%) in optB88-vdW and 0.29 (25%) in RPBE. In rev-vdW-DF2, all of them were too strong. RPBE's error is mostly that of NH₃ and two alkanes, which it binds too weakly or not at all. In rev-vdW-DF2, 7 differences between them of over 0.2 eV (0.61 on average) were 25% off, and 100% had the right sign. So rev-vdW-DF2 missed our pass mark (0.2 eV and 25%, with differences under 50% off and 85% right in sign). Trends between faces are barely tested. No measured case had a halogen, a precursor or a large ligand, or was on Mo or a compound.", "That check is of clean faces. Among spectators only two values were checked, water's binding among O on Ru and CO's barrier to burning among O on Rh (with 0.44 of a layer, against the measured 0.5), and the mean absolute error was 0.18 eV (20% of the mean size) in rev-vdW-DF2, 0.33 (37%) in r²SCAN+rVV10, 0.18 (21%) in optB88-vdW and 0.27 (30%) in RPBE. These are too few for a pass.", "A lower arrangement may exist. A fragment that is no step's reactant has seldom had such a start.", "Of 161 random states and tops on covered faces, a search twice as long from another seed found one lower by over 0.1 eV for 29 (18%), by 1.12 eV at most, and only a higher one for 25. It found one for 1 of the 2 that had none.", "In 14 random cases with no spin in the narrower cells, VASP's r²SCAN+rVV10 gave the saddles' heights over their two ends within 0.008 eV of this program's on average (1.0% of their mean size), and 0.04 eV at worst."], "search": "The learned potential PET-MAD relaxed 69 starts, and then 32 changes to the lowest. Another learned potential relaxed the lowest again. DFT relaxed 4 of the proposed structures.", "reaction": "H2O(g) → H2O*", "its_energy_eV": {"covered": {"rev-vdW-DF2": -0.55, "r²SCAN+rVV10": -0.67, "optB88-vdW": -0.55, "RPBE": -0.11, "range": "0.56 eV, 119% of their mean size (0.12 eV without RPBE)", "signs": "agree"}, "clean": {"rev-vdW-DF2": -0.61, "r²SCAN+rVV10": -0.74, "optB88-vdW": -0.61, "RPBE": -0.17}}, "rise_from_the_clean_face_eV": {"rev-vdW-DF2": 0.06, "r²SCAN+rVV10": 0.07, "optB88-vdW": 0.06, "RPBE": 0.06, "range": "0.01 eV, of values near zero (0.01 eV without RPBE)", "signs": "agree"}, "in_rev-vdW-DF2": {"bonded": "O to 1 Ru", "bonded_on_the_clean_face": "O to 1 Ru", "bonds_to_the_slab_Å": {"O1–Ru(s)": [2.31]}, "own_bonds_Å": {"O1–H2": 0.98, "O1–H3": 0.98}, "bader_charge_e": 0.0, "bader_charges_e": {"O1": -1.11, "H2": 0.56, "H3": 0.56}, "work_function_eV": {"the_layer_alone": 4.25, "with_it": 4.07}, "wavenumbers_cm-1": "78 94 119 229 517 518 1529 3473 3564", "to_the_nearest_spectators_Å": ["O1–H(l) 3.32"], "structure_Å": "O1 0.00 0.00 2.28; H2 0.44 0.87 2.43; H3 0.71 -0.67 2.40; Ru(s) -0.05 0.01 -0.03; H(l) -3.31 -0.22 2.29"}, "notes": ["Some of the clean face's values are from a cell of another width."], "run_times": ["a search for a fragment's layers with the learned potential PET-MAD (244 atoms): 3,726 s on 16 vCPUs (AMD EPYC).", "anneals by molecular dynamics, and relaxations with a learned potential, and not DFT (124 atoms): 136 s on one shared H100.", "relaxations with a learned potential, and not DFT, 2 runs (124 to 127 atoms): 2 s each on one shared H100.", "rev-vdW-DF2 relaxation of a slab in our DFT code, 9 runs (124 to 127 atoms): 252 to 690 s each on 16 vCPUs (AMD EPYC, Intel Xeon).", "a run of our DFT code that needed more memory (124 atoms): 637 s on 16 vCPUs (AMD EPYC).", "rev-vdW-DF2 single point on a slab in our DFT code, with a search for lower electronic states (124 atoms): 344 s on 32 vCPUs (AMD EPYC).", "a search for a fragment's poses with the learned potential PET-MAD (103 atoms): 114 s on 16 vCPUs (AMD EPYC).", "a search for a fragment's poses among spectators with the learned potential PET-MAD (127 atoms): 410 s on 16 vCPUs (AMD EPYC).", "r²SCAN+rVV10 single point on a slab in our DFT code, with a search for lower electronic states, 2 runs (124 to 127 atoms): 345 to 1,264 s each on 16 vCPUs (AMD EPYC, Intel Xeon).", "optB88-vdW single point on a slab in our DFT code, with a search for lower electronic states, 2 runs (124 to 127 atoms): 95 to 169 s each on 16 vCPUs (AMD EPYC).", "RPBE single point on a slab in our DFT code, with a search for lower electronic states, 2 runs (124 to 127 atoms): 77 to 307 s each on 16 vCPUs (AMD EPYC, Intel Xeon).", "rev-vdW-DF2 single point on a slab in our DFT code, with a search for lower electronic states, 2 runs (124 to 127 atoms): 85 to 1,623 s each on 16 vCPUs (AMD EPYC, Intel Xeon).", "rev-vdW-DF2 force constants of an adsorbate by finite differences in our DFT code (127 atoms): 1,135 s on 16 vCPUs (Intel Xeon)."]}